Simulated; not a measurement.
{"series": "Responses to fields and strains: ZrO2 with 2n Y on cation sites, n Ce on cation sites and n anion vacancies, in a cell of 32 formula units, stress-free", "what_changes": "the number n", "about": "These values are gathered from the members' own records, and the series may have further members that aren't given here. A pair of members is compared in the methods that have both. The methods disagree on it if two put it in opposite orders, each by more than any stated margin, and it's otherwise too close to tell if one is within that margin. Signs are counted likewise. A percentage is null where the mean size is within the margin. Agreement between methods doesn't show that they're right.", "quantities": [{"quantity": "the polar phase's mean static permittivity", "methods_and_checks": ["DFT, for one domain at 0 K, from structures that the learned potential PET-MAD proposed. Each functional has its own relaxations. Against measurements, the static permittivity of stress-free cells in r²SCAN+rVV10 had errors of −31 to +145% (8 values) in HfO2 and its alloys and −11 to +27% (6 values) in ZrO2 and its alloys."], "members": [{"member": "n = 0 (Zr32O64)", "r²SCAN+rVV10": 25.0, "r²SCAN": 25.8, "PBEsol": 26.4, "LDA": 24.5, "HSE06": 24.8}, {"member": "n = 1 (Zr29Y2CeO63)", "r²SCAN+rVV10": 26.0, "r²SCAN": 26.8, "PBEsol": 27.5, "LDA": 26.1, "HSE06": 25.8}, {"member": "n = 2 (Zr26Y4Ce2O62)", "note": "In every method the polar cell lies 38 to 40% of the way from the pure phase to the tetragonal phase, so its piezoelectric constants can be far from an undistorted one's.", "r²SCAN+rVV10": 29.1, "r²SCAN": 29.1, "PBEsol": 30.9, "HSE06": 27.9}], "agreement": {"margin": 0.3, "all methods": {"on_each_member's_sign": {"agree": 3, "disagree": 0}, "on_each_pair's_order": {"agree": 3, "disagree": 0}}, "r²SCAN against r²SCAN+rVV10": {"on_each_member's_sign": {"agree": 3, "disagree": 0}, "on_each_pair's_order": {"agree": 3, "disagree": 0}, "mean_difference": 0.533, "mean_absolute_difference_as_percent_of_the_mean_size": 2.0, "mean_absolute_difference_in_changes_between_members_as_percent_of_their_mean_size": 19.5}, "PBEsol against r²SCAN+rVV10": {"on_each_member's_sign": {"agree": 3, "disagree": 0}, "on_each_pair's_order": {"agree": 3, "disagree": 0}, "mean_difference": 1.57, "mean_absolute_difference_as_percent_of_the_mean_size": 5.9, "mean_absolute_difference_in_changes_between_members_as_percent_of_their_mean_size": 9.8}, "HSE06 against r²SCAN+rVV10": {"on_each_member's_sign": {"agree": 3, "disagree": 0}, "on_each_pair's_order": {"agree": 3, "disagree": 0}, "mean_difference": -0.533, "mean_absolute_difference_as_percent_of_the_mean_size": 2.0, "mean_absolute_difference_in_changes_between_members_as_percent_of_their_mean_size": 24.4}, "LDA against r²SCAN+rVV10": {"on_each_member's_sign": {"agree": 2, "disagree": 0}, "on_each_pair's_order": {"agree": 1, "disagree": 0}, "mean_difference": -0.2, "mean_absolute_difference_as_percent_of_the_mean_size": 1.2, "mean_absolute_difference_in_changes_between_members_as_percent_of_their_mean_size": 60.0}}}, {"quantity": "the polar phase's e33, in C/m²", "methods_and_checks": ["DFT, for one domain at 0 K, from structures that the learned potential PET-MAD proposed. Each functional has its own relaxations. Signs are for an axis along the polarisation, as counted from the fluorite structure. This quantity wasn't checked against measurements in HfO2 or ZrO2."], "members": [{"member": "n = 0 (Zr32O64)", "r²SCAN+rVV10": -1.66, "r²SCAN": -1.48, "PBEsol": -1.56, "LDA": -1.78, "HSE06": -1.41}, {"member": "n = 1 (Zr29Y2CeO63)", "r²SCAN+rVV10": -1.47, "r²SCAN": -1.28, "PBEsol": -1.34, "LDA": -1.54, "HSE06": -1.16}, {"member": "n = 2 (Zr26Y4Ce2O62)", "note": "In every method the polar cell lies 38 to 40% of the way from the pure phase to the tetragonal phase, so its piezoelectric constants can be far from an undistorted one's.", "r²SCAN": -0.43, "PBEsol": -0.25, "HSE06": -0.4}]}, {"quantity": "the polar phase's d33 with its plane clamped, in pm/V", "methods_and_checks": ["DFT, for one domain at 0 K, from structures that the learned potential PET-MAD proposed. Each functional has its own relaxations. Signs are for an axis along the polarisation, as counted from the fluorite structure. This quantity wasn't checked against measurements in HfO2 or ZrO2."], "members": [{"member": "n = 0 (Zr32O64)", "r²SCAN+rVV10": -4.43, "r²SCAN": -3.9, "PBEsol": -4.29, "LDA": -4.76, "HSE06": -3.56}, {"member": "n = 1 (Zr29Y2CeO63)", "r²SCAN+rVV10": -4.03, "r²SCAN": -3.48, "PBEsol": -3.77, "LDA": -4.15, "HSE06": -3.02}, {"member": "n = 2 (Zr26Y4Ce2O62)", "note": "In every method the polar cell lies 38 to 40% of the way from the pure phase to the tetragonal phase, so its piezoelectric constants can be far from an undistorted one's.", "r²SCAN": -1.03, "PBEsol": -0.47, "HSE06": -0.89}]}, {"quantity": "the tetragonal phase's mean static permittivity", "methods_and_checks": ["DFT, for one domain at 0 K, from structures that the learned potential PET-MAD proposed. Each functional has its own relaxations. Against measurements, the static permittivity of stress-free cells in r²SCAN+rVV10 had errors of −31 to +145% (8 values) in HfO2 and its alloys and −11 to +27% (6 values) in ZrO2 and its alloys."], "members": [{"member": "n = 0 (Zr32O64)", "r²SCAN+rVV10": 48.7, "r²SCAN": 56.8, "PBEsol": 51.5, "LDA": 40.2, "HSE06": 52.3}, {"member": "n = 1 (Zr29Y2CeO63)", "r²SCAN+rVV10": 39.2, "r²SCAN": 43.8, "PBEsol": 42.1, "LDA": 35.3, "HSE06": 42.2}, {"member": "n = 2 (Zr26Y4Ce2O62)", "note": "In r²SCAN+rVV10, r²SCAN, PBEsol and HSE06 the tetragonal cell has distorted with the cell's own period, and only 46 to 77% of the Hf and Zr that could have eight bonds keep them. That can halve its permittivity.", "r²SCAN+rVV10": 32.6, "r²SCAN": 37.3, "PBEsol": 34.5, "LDA": 31.9, "HSE06": 29.5}], "agreement": {"margin": 0.4, "all methods": {"on_each_member's_sign": {"agree": 3, "disagree": 0}, "on_each_pair's_order": {"agree": 3, "disagree": 0}}, "r²SCAN against r²SCAN+rVV10": {"on_each_member's_sign": {"agree": 3, "disagree": 0}, "on_each_pair's_order": {"agree": 3, "disagree": 0}, "mean_difference": 5.8, "mean_absolute_difference_as_percent_of_the_mean_size": 14.4, "mean_absolute_difference_in_changes_between_members_as_percent_of_their_mean_size": 21.7}, "PBEsol against r²SCAN+rVV10": {"on_each_member's_sign": {"agree": 3, "disagree": 0}, "on_each_pair's_order": {"agree": 3, "disagree": 0}, "mean_difference": 2.53, "mean_absolute_difference_as_percent_of_the_mean_size": 6.3, "mean_absolute_difference_in_changes_between_members_as_percent_of_their_mean_size": 6.2}, "LDA against r²SCAN+rVV10": {"on_each_member's_sign": {"agree": 3, "disagree": 0}, "on_each_pair's_order": {"agree": 3, "disagree": 0}, "mean_difference": -4.37, "mean_absolute_difference_as_percent_of_the_mean_size": 10.9, "mean_absolute_difference_in_changes_between_members_as_percent_of_their_mean_size": 48.4}, "HSE06 against r²SCAN+rVV10": {"on_each_member's_sign": {"agree": 3, "disagree": 0}, "on_each_pair's_order": {"agree": 3, "disagree": 0}, "mean_difference": 1.17, "mean_absolute_difference_as_percent_of_the_mean_size": 8.0, "mean_absolute_difference_in_changes_between_members_as_percent_of_their_mean_size": 41.6}}}, {"quantity": "the monoclinic phase's mean static permittivity", "methods_and_checks": ["DFT, for one domain at 0 K, from structures that the learned potential PET-MAD proposed. Each functional has its own relaxations. Against measurements, the static permittivity of stress-free cells in r²SCAN+rVV10 had errors of −31 to +145% (8 values) in HfO2 and its alloys and −11 to +27% (6 values) in ZrO2 and its alloys."], "members": [{"member": "n = 0 (Zr32O64)", "r²SCAN+rVV10": 19.8, "r²SCAN": 20.1, "PBEsol": 20.6, "LDA": 19.5, "HSE06": 19.2}, {"member": "n = 1 (Zr29Y2CeO63)", "r²SCAN+rVV10": 20.2, "r²SCAN": 20.6, "PBEsol": 21.1, "LDA": 19.9, "HSE06": 19.8}, {"member": "n = 2 (Zr26Y4Ce2O62)", "r²SCAN+rVV10": 20.3, "r²SCAN": 20.6, "PBEsol": 20.9, "LDA": 19.8, "HSE06": 19.7}], "agreement": {"margin": 0.2, "all methods": {"on_each_member's_sign": {"agree": 3, "disagree": 0}, "on_each_pair's_order": {"agree": 2, "disagree": 0, "too_close_to_tell": 1}}, "r²SCAN against r²SCAN+rVV10": {"on_each_member's_sign": {"agree": 3, "disagree": 0}, "on_each_pair's_order": {"agree": 2, "disagree": 0, "too_close_to_tell": 1}, "mean_difference": 0.333, "mean_absolute_difference_as_percent_of_the_mean_size": 1.7, "mean_absolute_difference_in_changes_between_members_as_percent_of_their_mean_size": 20.0}, "PBEsol against r²SCAN+rVV10": {"on_each_member's_sign": {"agree": 3, "disagree": 0}, "on_each_pair's_order": {"agree": 2, "disagree": 0, "too_close_to_tell": 1}, "mean_difference": 0.767, "mean_absolute_difference_as_percent_of_the_mean_size": 3.8, "mean_absolute_difference_in_changes_between_members_as_percent_of_their_mean_size": 60.0}, "LDA against r²SCAN+rVV10": {"on_each_member's_sign": {"agree": 3, "disagree": 0}, "on_each_pair's_order": {"agree": 2, "disagree": 0, "too_close_to_tell": 1}, "mean_difference": -0.367, "mean_absolute_difference_as_percent_of_the_mean_size": 1.8, "mean_absolute_difference_in_changes_between_members_as_percent_of_their_mean_size": 40.0}, "HSE06 against r²SCAN+rVV10": {"on_each_member's_sign": {"agree": 3, "disagree": 0}, "on_each_pair's_order": {"agree": 2, "disagree": 0, "too_close_to_tell": 1}, "mean_difference": -0.533, "mean_absolute_difference_as_percent_of_the_mean_size": 2.7, "mean_absolute_difference_in_changes_between_members_as_percent_of_their_mean_size": 40.0}}}]}